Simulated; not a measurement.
{"fragment": "cyclo[CH(CH2CH3)CH2CH2CH2CH2]", "formula": "C7H14", "face": "Rh(100)", "about": "Part of a network of reactions for the thermal atomic layer deposition of Rh on itself. The slab was cut from the crystal at rev-vdW-DF2's lattice (a = 3.811 Å), and is 7.6 Å thick, with its lowest 60% of atoms held. In rev-vdW-DF2 its surface energy is 14% above that of the lowest face that was tried, (111). In rev-vdW-DF2's tests of this slab with Cl, CO and an adatom, a finer k-mesh than the energies' moved an energy of adsorption by up to 0.01 eV (0.6%), a wider cell (where the site was the same) by 0.007 eV (0.4%), and more held layers by 0.02 eV (1.1%), where the percentages are of those energies' mean size.", "method": "Plane-wave PAW DFT. rev-vdW-DF2 made the structures and vibrations, from starts that learned potentials proposed, and r²SCAN+rVV10, optB88-vdW and RPBE are single points on those structures. optB88-vdW is close kin to rev-vdW-DF2, so their agreement shows little, and RPBE has no dispersion, so it binds large fragments too weakly. A star marks what is adsorbed. Each fragment is alone in its cell on a clean face, where a film that grows is crowded and rough. Energies are electronic, with no zero-point energy unless they say so. The slab is Rh80, with its lowest 48 atoms held, in a cell of 1.16 nm² by 25 Å, with a dipole correction. Its k-mesh is 2×2 shifted for structures and 3×3 for energies, which are extrapolated from a Gaussian smearing of 0.2 eV. Each energy had a search for lower electronic states. rev-vdW-DF2's also tested for a magnet, and the other methods have spin only where it found one. Free molecules and solids were relaxed in rev-vdW-DF2 too, in cells and meshes of their own, and each method has one cutoff for them and the slab. Atoms count as bonded within 1.22 times the sum of their covalent radii plus 0.1 Å, and hollows of different stacking aren't told apart. Wavenumbers are with the slab held still, so by the reduced mass the stretch of a bond to one of its atoms is too low, by up to about half where that atom is much the lighter.", "search": "The learned potential PET-MAD relaxed 112 starts, which were made by docking it at random sites. It then tried 96 changes to the lowest. Another learned potential relaxed 144 more starts. DFT relaxed 4 of the proposed structures.", "known_errors": ["Against 9 binding energies of H, O and small molecules on Ru, Rh and Ir, derived from measurements, the mean absolute error was 0.33 eV (29% of the mean size) in rev-vdW-DF2, 0.49 (43%) in r²SCAN+rVV10, 0.33 (29%) in optB88-vdW and 0.29 (25%) in RPBE. In rev-vdW-DF2, all of them were too strong. RPBE's error is mostly that of NH₃ and two alkanes, which it binds too weakly or not at all. In rev-vdW-DF2, 7 differences between them of over 0.2 eV (0.61 on average) were 25% off, and 100% had the right sign. So rev-vdW-DF2 missed our pass mark (0.2 eV and 25%, with differences under 50% off and 85% right in sign). Trends between faces are barely tested. No measured case had a halogen, a precursor or a large ligand, or was on Mo or a compound.", "A random 75 early fragments were searched again, about three times as hard and from another seed. In rev-vdW-DF2 that found a state over 0.1 eV lower (3% of a mean formation energy) in 6 of them, by at most 0.8 eV. The larger ones among them had had about 50 to 65 starts on PET-MAD, where later ones have 112."], "adsorption_energy_eV": {"reaction": "cyclo[CH(CH2CH3)CH2CH2CH2CH2](g) → cyclo[CH(CH2CH3)CH2CH2CH2CH2]*", "rev-vdW-DF2": -0.89, "r²SCAN+rVV10": -1.12, "optB88-vdW": -1.01, "RPBE": 0.38, "range": "1.50 eV, 176% of their mean size (0.23 eV without RPBE)", "signs": "differ, but only by RPBE's"}, "formation_energy_eV": {"reaction": "7 CH4(g) → cyclo[CH(CH2CH3)CH2CH2CH2CH2]* + 7 H2(g)", "rev-vdW-DF2": 3.75, "r²SCAN+rVV10": 4.15, "optB88-vdW": 3.64, "RPBE": 6.05, "range": "2.41 eV, 55% of their mean size (0.51 eV without RPBE)", "signs": "agree"}, "desorption": {"about": "Whole, by detailed balance with an ideal gas, assuming that every collision sticks with no barrier, on 15 sites a nm². It may react sooner. The adsorbate's atoms vibrate harmonically on a rigid slab, with imaginary modes and those under 50 cm⁻¹ raised to that, which understates the entropy of what is loosely bound.", "°C": [200, 300, 400], "rev-vdW-DF2_zero_point_change_on_adsorbing_eV": -0.11, "free_energy_of_adsorption_at_10_Pa_eV": {"rev-vdW-DF2": [0.3, 0.56, 0.81], "r²SCAN+rVV10": [0.07, 0.33, 0.59], "optB88-vdW": [0.18, 0.44, 0.69]}, "log10_rate_constant_per_s": {"rev-vdW-DF2": [7.1, 8.8, 9.9], "r²SCAN+rVV10": [4.7, 6.8, 8.2], "optB88-vdW": [5.8, 7.7, 9.0], "range": [2.4, 2.0, 1.7]}, "unbound_at_this_structure_or_too_weakly_bound_for_a_rate_in": ["RPBE"]}, "in_rev-vdW-DF2": {"bonded": "no bond to the slab", "bonds_to_the_slab_Å": "none, and the nearest contact is 2.08 Å", "own_bonds_Å": {"C1–C5": 1.52, "C5–C8": 1.52, "C8–C10": 1.54, "C10–C13": 1.55, "C13–C16": 1.54, "C8–C19": 1.53, "C16–C19": 1.53}, "bader_charge_e": 0.03, "bader_charges_e": {"C1": 0.02, "C5": 0.06, "C8": 0.04, "C10": 0.02, "C13": 0.03, "C16": 0.03, "C19": 0.04}, "work_function_eV": {"clean": 5.37, "with_it": 4.63}, "largest_move_of_a_slab_atom_Å": 0.02, "wavenumbers_cm-1": "24 36 48 80 91 95 105 127 195 208 255 384 418 526 592 728 746 784 835 880 895 920 923 949 992 1014 1024 1084 1103 1136 1149 1161 1192 1208 1213 1237 1247 1268 1277 1305 1314 1324 1368 1378 1402 1412 1420 1428 1433 2469 2599 2693 2790 2815 2900 2908 2937 2944 2968 2970 2974 2992 3016", "poses_and_their_eV_above_it_on_the_structures_mesh": [["no bond to the slab", 0.0], ["H to 1 Rh", 0.01]], "structure_Å": "C1 0.00 0.00 3.28; H2 -0.33 0.92 3.78; H3 -0.27 0.11 2.20; H4 1.10 -0.05 3.33; C5 -0.67 -1.24 3.85; H6 -1.77 -1.14 3.77; H7 -0.44 -1.31 4.94; C8 -0.24 -2.55 3.20; H9 -0.50 -2.47 2.10; C10 1.26 -2.90 3.31; H11 1.67 -2.49 4.25; H12 1.85 -2.44 2.49; C13 1.35 -4.45 3.30; H14 1.96 -4.81 2.44; H15 1.85 -4.82 4.20; C16 -0.10 -4.95 3.21; H17 -0.37 -5.14 2.13; H18 -0.27 -5.91 3.72; C19 -0.96 -3.80 3.72; H20 -0.95 -3.78 4.83; H21 -2.01 -3.85 3.40"}, "run_times": ["a search for a fragment's poses with the learned potential PET-MAD (101 atoms): 981 s on 16 vCPUs (AMD EPYC).", "relaxations with a learned potential, and not DFT (101 atoms): 13 s on one shared H100.", "rev-vdW-DF2 relaxation of a slab, 5 runs (80 to 101 atoms): 67 to 833 s each on 16 vCPUs (AMD EPYC, Intel Xeon).", "rev-vdW-DF2 single point on a slab, with a search for lower electronic states, 3 runs (80 to 101 atoms): 36 to 509 s each on 16 vCPUs (AMD EPYC).", "r²SCAN+rVV10 single point on a slab, with a search for lower electronic states, 2 runs (80 to 101 atoms): 157 to 230 s each on 16 vCPUs (AMD EPYC).", "optB88-vdW single point on a slab, with a search for lower electronic states, 2 runs (80 to 101 atoms): 76 to 129 s each on 16 vCPUs (AMD EPYC, Intel Xeon).", "RPBE single point on a slab, with a search for lower electronic states, 2 runs (80 to 101 atoms): 57 to 153 s each on 16 vCPUs (AMD EPYC, Intel Xeon).", "rev-vdW-DF2 force constants of an adsorbate by finite differences in the DFT code, 4 runs (101 atoms): 738 to 2,138 s each on 16 vCPUs (AMD EPYC, Intel Xeon)."]}